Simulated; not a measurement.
{"formula": "Ca6Al2NF", "space_group": "Fm-3m", "property": "magnetic ground state among collinear orders", "method": {"name": "r²SCAN", "program": "dft", "known_error": "On metals with no moment on V to Ni or in an f shell in our tests, it told rightly whether a magnet has a net moment or is an antiferromagnet in 4 of 7, gave moments to 7 of 18 that have no magnetic order, and made weak magnets' moments several times too large. Its competing phases and elements may have used any of our builds. Put on one zero, their energies agreed within 0.13 meV per atom in nine of ten, but about one magnetic run in fifty ended in another state."}, "notes": ["The moments are spins alone, and a site's is that within a sphere whose radius is about 0.4 of its atom's shortest bond.", "The polarisation is averaged over about 0.1 eV.", "r²SCAN can give a metal moments that are too large, or that the real one lacks, and can choose the wrong order."], "caution": "Some of these results are doubtful; see the notes after them.", "structure": {"cell": {"a": 9.806}, "sites": [["Ca", "24e", 0.2409, 0, 0], ["Al", "8c", 0.25, 0.25, 0.25], ["N", "4a", 0, 0, 0], ["F", "4b", 0.5, 0.5, 0.5]], "relaxed_in": "r²SCAN", "starting_structure": "a calculated one from the Alexandria database"}, "values": {"magnetic_order": "ferromagnetic", "kind_of_order_is_decided_in_this_method": false, "net_moment_μB_per_formula_unit": 0.6, "magnetisation_T": 0.03, "site_moments_μB": {"Al": 0.12}, "spin_polarisation_at_fermi_level_percent": 16, "list_of_orders": [{"order": "parallel spins", "energy_meV_per_magnetic_atom": 0}, {"order": "no moments", "energy_meV_per_magnetic_atom": 32}]}, "ground_state": {"method": "r²SCAN", "program": "dft", "energy_above_hull_meV_per_atom": 1}, "notes_on_the_results": {"notes": ["By their coarse meshes of k-points, the list's energies can be several meV off.", "The magnetic order is undecided, since a rougher run with opposed spins, which are slight within the atomic spheres, ended near or below parallel spins and wasn't followed up. The values are for the lowest of the other states.", "No state is clearly lower than this one, of those found from seven collinear starts. The list's distances and energies, per Al, are from rougher runs with fewer k-points, on the structure relaxed from parallel spins. With the two compared states relaxed and with the full k-points, the best other state lies 6.9 meV per Al higher. One rougher run, whose opposed spins are slight within the atomic spheres, ended 3.1 meV per Al below parallel spins, and isn't counted among the other states. So parallel spins may lead by less or not at all."]}}